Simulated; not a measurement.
{"formula": "WSe2", "space_group": "P6_3/mmc", "property": "dielectric response", "method": {"name": "r²SCAN perturbation theory for the field, and r²SCAN+rVV10 finite displacements for the vibrations, at 0 K", "program": "dft", "known_error": "In our tests against measurements, in r²SCAN, electronic permittivities over 5, in transition metals' compounds, were typically 16% too high (12 crystals), and static ones under 20 in those compounds were 13% off (10, mostly measured at room temperature)."}, "notes": ["In our tests on crystals that have gaps under 1.5 eV and no Pb or Bi, the electronic permittivity was up to 40% off.", "The indices and the reflectance, at normal incidence, hold well below the gap and above the vibrations, and the polarisability is by Clausius and Mossotti's relation. A single permittivity is a mean over directions, and the single index and the reflectance follow from the mean electronic permittivity. The principal indices are listed lowest first, and the birefringence is their spread.", "Tensors have x along a and y in the plane of a and b, and a Born tensor is that of the atom at its site's listed position, with a row for each direction of the field.", "The listed frequencies are harmonic, at Γ and transverse, with each degenerate set given once. Stability away from Γ wasn't calculated.", "The values leave out spin–orbit coupling.", "The remaining notes are on the crystal's structure and ground state.", "The gap in r²SCAN+rVV10 is typically 20 to 30% too narrow, by our tests."], "values": {"static_permittivity": 11.9, "electronic_permittivity": 11.7, "ionic_permittivity": 0.13, "refractive_index": 3.43, "principal_refractive_indices": [2.513, 3.8, 3.8], "birefringence": 1.288, "reflectance_below_the_gap": 0.3, "electronic_polarisability_Å3_per_formula_unit": 11.6, "static_permittivity_tensor": [[14.6, 0, 0], [0, 14.6, 0], [0, 0, 6.35]], "electronic_permittivity_tensor": [[14.4, 0, 0], [0, 14.4, 0], [0, 0, 6.31]], "born_charges_e": [{"site": "W", "mean": -0.92, "tensor": [[-1.08, 0, 0], [0, -1.08, 0], [0, 0, -0.6]]}, {"site": "Se", "mean": 0.46, "tensor": [[0.54, 0, 0], [0, 0.54, 0], [0, 0, 0.3]]}], "infrared_active_frequencies_cm-1": [248, 308], "permittivity_that_each_adds": [0.12, 0.01], "other_optical_frequencies_cm-1": [22, 37, 174, 176, 248, 251, 255, 310], "highest_polar_longitudinal_frequency_cm-1": 309}, "measured": ["The measured highest Raman-active phonon that isn't an LO mode is about 310 cm⁻¹, by Raman scattering, on a bulk crystal (Luo et al., Physical Review B, 2013).", "The measured refractive index is about 3.99, for light of 1,550 nm polarised in the basal plane, by spectroscopic ellipsometry, on an exfoliated multilayer flake (Munkhbat et al., ACS Photonics, 2022).", "The measured birefringence is about 1.34, optically negative, for light of 1,550 nm, by spectroscopic ellipsometry, on an exfoliated multilayer flake (Munkhbat et al., ACS Photonics, 2022).", "A measured frequency includes anharmonicity, which a harmonic one leaves out, and a mode that the measurement doesn't see can lie higher.", "An index that is measured with visible or near-infrared light lies above its long-wavelength limit, and the more so the nearer the light is to the gap.", "Measured: refractive index 4.5.", "Measured: refractive index 4.5 (at 589 nm, only one index listed).", "Measured: size of the birefringence 1.34 (layered, uniaxial, at 1550 nm, optically negative, spectroscopic ellipsometry).", "Measured: static permittivity 9 (along c).", "Measured: static permittivity 16 (in the basal plane)."], "structure": {"cell": {"a": 3.3, "c": 13.15}, "sites": [["W", "2c", "1/3", "2/3", 0.25], ["Se", "4f", "1/3", "2/3", 0.6233]], "relaxed_in": "r²SCAN+rVV10", "starting_structure": "a measured one from the Crystallography Open Database"}, "ground_state": {"method": "r²SCAN+rVV10", "program": "dft", "energy_above_hull_meV_per_atom": 0, "magnetic_order": "none"}, "notes_on_the_results": {"notes": ["Of the 0.13 that the ions add to the mean permittivity, 0.12 comes from the vibration at 248 cm⁻¹ (kinetic energy 54% Se and 46% W) and 0.01 from that at 308 cm⁻¹ (54% Se and 46% W). The polar vibrations' mean frequency, weighted by what each adds and taken over inverse squares, is 252 cm⁻¹.", "The lowest optical vibration's kinetic energy is 54% W and 46% Se, and the highest one's 55% Se and 45% W.", "The structure's symmetry forbids piezoelectricity."]}, "run_times": {"this_property": ["r²SCAN+rVV10 finite-difference Γ-point phonons with their ground state (6 atoms, 128 k-points): 44 s on 16 vCPUs (AMD EPYC).", "r²SCAN DFPT permittivity and Born charges with their ground state (6 atoms, 128 k-points, 128-point k-mesh for the field's response in a reduced basis): 79 s on 4 vCPUs (AMD EPYC).", "Together these used 17 vCPU-minutes."]}}